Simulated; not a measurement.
{"material": "amorphous SiO₂/largely crystalline HfO₂ with an oxide layer of Tb", "family": "dipole layers between amorphous silica and largely crystalline hafnia", "design": {"dopant": "Tb", "codopant": null, "share": 50}, "added_cations_1e14_per_cm2": {"Tb": 7.26}, "method": "Learned potentials made this structure. NEP89 quenched the two films, and PET-MAD relaxed them, and then, with every mass set to 25 u, melted the middle of the stack at 5000 K, held it at 3200 K for 4.5 ps, cooled it to 1400 K in 9 ps and then to 100 K, and relaxed it. r²SCAN in our DFT code at 500 eV (PAW, Γ point, dipole correction) then relaxed it for up to 12 steps, towards 0.12 eV/Å. Atoms tagged 0 stayed where the potentials put them, and those tagged 2 moved as one body. The undoped stacks' and crystalline oxides' values were calculated beforehand in our DFT code, with the same PAW files. A threshold shift is the vacuum step of a blank, which is the same stack with a layer of HfO₂, less this stack's. The learned potential is poor for open 4f shells, so it melted Y in place of Tb, and only the DFT relaxation tells the two apart. There Tb is trivalent, with its 4f electrons held in the core, so their levels are left out of the gap.", "check_against_measurements": "This method missed its check: for six elements, differences between mean shifts were 0.32 V off, where 0.25 was allowed and predicting no change gives 0.44. That supports a large change's direction, and not its size. The other quantities are unchecked. No measured shift was compared for Tb.", "limits": "There is no silicon channel, gate metal or fixed charge, and the layer was put at the interface by hand. The potentials have no explicit long-range electrostatics. PET-MAD's energies favour large dipoles more than r²SCAN's do, so it probably exaggerates differences between layers. The slab's free faces can set its gap. The melt's height is fixed by an assumed volume for each oxide, which the added thickness mostly repeats.", "note": "This is one small glass. Its step scatters from glass to glass by 0.6 to 1.2 V, depending on the layer, so only the mean of many is a prediction. A state's shares are as our DFT code divides it among the atoms, and another division would give other shares.", "caution": "Some of these results are doubtful; see the notes after them.", "zero_of_the_shifts": "The blank only adds HfO₂ to HfO₂, which should shift nothing, yet its vacuum step lies 0.26 ± 0.05 V from that of the stack with no layer, for an unknown cause. So the zero of these shifts is unsure by about that much, and those from the blank were mostly more negative than the measured ones.", "threshold_shift_of_all_cells_V": {"mean": -0.387, "standard_error": 0.08, "cells": 128, "mean_from_the_stack_with_no_layer": -0.123}, "r2SCAN": {"vacuum_step_hafnia_less_silica_eV": -1.085, "slab_gap_eV": 3.78, "highest_filled_state_shares": {"O": 0.94, "Si": 0.0, "Hf": 0.01, "Tb": 0.04}, "lowest_empty_state_shares": {"O": 0.41, "Si": 0.0, "Hf": 0.59, "Tb": 0.0}, "threshold_shift_V": -0.769, "largest_force_left_eV_per_angstrom": 0.107, "dopants": {"Tb": {"effective_coordination_number": 5.49, "oxygen_bond_angstrom": 2.303, "share_of_its_oxygens_on_Si": 0.39, "share_of_its_oxygens_on_Hf": 0.58}}, "Si_O_Si_bridges": 43, "oxygens_on_one_Si": 10, "O_O_bonds": 0}, "structure_from_the_learned_potentials": {"cell_angstrom": [10.5, 10.5, 29.0], "elements": "O O O O O O O O O O Si O O Si O Si O Si Si Si O O Si O Si Si O O O O O O O O O Si Si Si Si O O O O Si Si Si Si O O O O O O Si O Si Si Si O Si Si O O O Si O O O O O O O Hf O O Hf O O O Hf Hf O Hf O Hf Hf Hf Hf O Hf O O Hf O O O Hf Hf Hf O O O O O O O O O O O O Hf Hf O Hf Hf O O O Hf O O Hf O O O O O Hf O O O O O O Hf O O Hf O O O O Hf Tb Tb O O Tb O O Tb Tb Tb O O O Tb O O O Tb O O", "tags": "00000010100110011001011100111000000101111111001101010010101110101011111111121122221111221121212211222221111222121122121111112121212212212211222211111111111111111111", "positions_angstrom": [[5.554, 1.892, 6.112], [6.562, 4.452, 5.604], [10.26, 9.547, 7.55], [0.335, 1.472, 8.668], [4.855, 10.169, 7.477], [3.696, 0.195, 5.136], [7.228, 0.842, 15.245], [0.95, 10.071, 5.223], [0.366, 7.076, 10.086], [6.982, 8.707, 7.578], [5.445, 3.518, 6.406], [2.944, 9.307, 18.076], [6.4, 10.025, 12.297], [2.313, 3.588, 6.04], [0.058, 5.784, 7.815], [3.562, 7.187, 9.579], [1.94, 6.195, 14.121], [0.138, 5.9, 6.201], [1.889, 1.726, 8.272], [7.183, 8.722, 12.884], [4.656, 7.613, 8.382], [2.615, 8.381, 10.164], [1.922, 4.573, 13.888], [7.989, 3.469, 9.3], [2.177, 0.62, 5.596], [10.296, 10.442, 8.878], [2.094, 2.801, 11.28], [1.965, 0.398, 12.008], [2.853, 1.298, 9.472], [8.821, 9.131, 5.519], [3.919, 3.954, 5.948], [5.776, 3.847, 7.996], [0.394, 7.495, 5.851], [2.238, 0.575, 7.204], [6.264, 9.827, 5.336], [5.9, 0.37, 11.008], [7.304, 8.705, 5.964], [5.047, 4.418, 13.873], [0.894, 5.826, 9.212], [0.807, 8.364, 12.36], [8.807, 0.608, 9.354], [6.552, 5.541, 10.103], [4.425, 6.708, 10.862], [6.515, 2.298, 15.464], [7.601, 5.665, 6.046], [6.919, 4.729, 8.8], [1.093, 8.351, 10.793], [6.424, 8.345, 14.277], [7.612, 5.646, 7.669], [2.522, 6.054, 9.0], [9.173, 5.46, 5.6], [0.33, 9.681, 10.179], [2.057, 3.175, 7.587], [10.387, 9.056, 6.007], [8.757, 9.009, 13.155], [5.102, 0.3, 5.992], [5.888, 6.256, 11.398], [5.566, 8.991, 8.342], [6.081, 3.173, 14.132], [2.872, 1.34, 11.107], [0.614, 3.456, 11.298], [7.103, 7.134, 5.509], [6.876, 7.446, 11.869], [1.957, 2.213, 5.174], [8.403, 2.065, 10.068], [1.336, 4.87, 5.69], [5.771, 9.731, 9.799], [7.024, 1.559, 10.804], [7.628, 3.203, 16.34], [0.545, 4.5, 10.068], [4.484, 1.114, 11.363], [9.751, 2.454, 11.125], [2.951, 5.284, 19.673], [8.37, 1.705, 20.244], [1.525, 7.908, 16.381], [1.29, 7.18, 22.332], [6.711, 6.746, 18.063], [8.283, 6.913, 20.212], [8.29, 5.814, 23.808], [10.041, 4.515, 23.436], [4.793, 1.931, 22.335], [4.793, 5.812, 23.804], [10.011, 5.46, 19.738], [4.734, 1.624, 20.218], [2.026, 10.029, 16.183], [8.345, 8.201, 18.354], [6.539, 9.764, 23.434], [6.543, 4.518, 23.435], [8.185, 4.422, 19.532], [6.461, 0.293, 19.748], [6.539, 8.291, 22.042], [2.832, 4.056, 17.926], [1.29, 1.929, 22.336], [3.006, 1.39, 18.17], [1.289, 8.62, 23.857], [8.288, 0.562, 23.811], [4.763, 8.159, 18.49], [9.998, 0.204, 19.727], [10.038, 9.766, 23.435], [3.041, 3.041, 22.05], [10.041, 3.041, 22.048], [8.287, 8.621, 23.854], [4.794, 3.371, 23.861], [10.001, 6.776, 18.258], [1.405, 4.004, 15.304], [4.905, 6.963, 20.176], [10.158, 9.31, 18.096], [4.787, 0.562, 23.807], [10.041, 8.291, 22.045], [3.04, 8.292, 22.045], [1.269, 9.536, 19.999], [8.29, 7.179, 22.329], [1.311, 2.678, 18.084], [10.06, 3.717, 17.6], [4.79, 7.18, 22.33], [3.042, 4.515, 23.437], [1.133, 1.629, 19.948], [1.291, 5.81, 23.805], [4.714, 9.621, 19.949], [6.542, 5.675, 19.785], [6.347, 9.446, 18.059], [1.015, 1.213, 16.636], [1.228, 8.032, 18.528], [3.049, 6.722, 18.286], [8.291, 3.372, 23.861], [9.435, 1.184, 18.02], [10.038, 5.762, 21.849], [6.608, 1.72, 18.363], [8.291, 1.929, 22.336], [4.785, 7.839, 16.469], [1.29, 3.369, 23.864], [3.033, 0.513, 21.85], [1.151, 4.283, 19.757], [3.04, 5.764, 21.85], [10.036, 0.513, 21.851], [2.987, 0.207, 19.76], [4.79, 8.62, 23.858], [6.538, 0.514, 21.85], [8.316, 2.757, 18.356], [8.267, 8.486, 16.367], [1.287, 0.561, 23.809], [6.542, 5.764, 21.847], [6.543, 3.042, 22.047], [3.039, 9.767, 23.435], [9.322, 0.226, 15.957], [9.734, 3.735, 15.228], [9.755, 1.686, 14.336], [5.68, 5.198, 12.593], [5.58, 9.894, 15.727], [3.568, 10.195, 15.144], [8.226, 9.628, 19.835], [10.493, 0.136, 12.835], [7.044, 6.726, 15.636], [4.65, 2.717, 18.156], [1.288, 6.788, 20.187], [9.002, 5.898, 14.896], [0.461, 9.696, 14.831], [3.191, 6.375, 16.051], [5.106, 5.401, 15.177], [5.133, 1.924, 16.19], [3.462, 4.08, 13.564], [0.054, 7.53, 14.338], [0.688, 4.202, 12.79], [4.927, 4.486, 19.511]]}, "structure_after_r2SCAN": {"cell_angstrom": [10.5, 10.5, 29.0], "elements": "O O O O O O O O O O Si O O Si O Si O Si Si Si O O Si O Si Si O O O O O O O O O Si Si Si Si O O O O Si Si Si Si O O O O O O Si O Si Si Si O Si Si O O O Si O O O O O O O Hf O O Hf O O O Hf Hf O Hf O Hf Hf Hf Hf O Hf O O Hf O O O Hf Hf Hf O O O O O O O O O O O O Hf Hf O Hf Hf O O O Hf O O Hf O O O O O Hf O O O O O O Hf O O Hf O O O O Hf Tb Tb O O Tb O O Tb Tb Tb O O O Tb O O O Tb O O", "tags": "00000010100110011001011100111000000101111111001101010010101110101011111111121122221111221121212211222221111222121122121111112121212212212211222211111111111111111111", "positions_angstrom": [[5.554, 1.892, 6.112], [6.562, 4.452, 5.604], [10.26, 9.547, 7.55], [0.335, 1.472, 8.668], [4.855, 10.169, 7.477], [3.696, 0.195, 5.136], [7.03, 0.652, 14.875], [0.95, 10.071, 5.223], [0.36, 7.056, 10.068], [6.982, 8.707, 7.578], [5.445, 3.518, 6.406], [2.724, 9.06, 17.769], [6.356, 10.056, 12.243], [2.313, 3.588, 6.04], [0.058, 5.784, 7.815], [3.539, 7.181, 9.543], [1.828, 6.19, 13.711], [0.138, 5.9, 6.201], [1.889, 1.726, 8.272], [7.111, 8.697, 12.714], [4.656, 7.613, 8.382], [2.597, 8.387, 10.106], [1.821, 4.571, 13.621], [8.0, 3.468, 9.242], [2.177, 0.62, 5.596], [10.296, 10.442, 8.878], [2.039, 2.789, 11.143], [1.951, 0.405, 11.952], [2.875, 1.256, 9.434], [8.821, 9.131, 5.519], [3.919, 3.954, 5.948], [5.776, 3.847, 7.996], [0.394, 7.495, 5.851], [2.238, 0.575, 7.204], [6.264, 9.827, 5.336], [5.86, 0.399, 10.958], [7.304, 8.705, 5.964], [4.928, 4.313, 13.708], [0.89, 5.814, 9.193], [0.774, 8.373, 12.3], [8.787, 0.586, 9.293], [6.492, 5.445, 10.129], [4.359, 6.673, 10.839], [6.376, 2.126, 15.093], [7.601, 5.665, 6.046], [6.919, 4.729, 8.8], [1.088, 8.335, 10.751], [6.262, 8.194, 14.006], [7.612, 5.646, 7.669], [2.51, 6.038, 8.972], [9.173, 5.46, 5.6], [0.302, 9.673, 10.174], [2.057, 3.175, 7.587], [10.387, 9.056, 6.007], [8.672, 8.946, 13.031], [5.102, 0.3, 5.992], [5.838, 6.273, 11.348], [5.566, 8.991, 8.342], [5.968, 3.055, 13.787], [2.858, 1.34, 11.062], [0.54, 3.384, 11.168], [7.103, 7.134, 5.509], [6.848, 7.499, 11.61], [1.957, 2.213, 5.174], [8.367, 2.046, 9.985], [1.336, 4.87, 5.69], [5.741, 9.739, 9.785], [6.981, 1.568, 10.708], [7.514, 2.962, 16.008], [0.491, 4.475, 9.993], [4.468, 1.162, 11.342], [9.705, 2.389, 11.02], [2.709, 5.049, 19.328], [8.07, 1.432, 19.879], [1.28, 7.769, 16.062], [1.004, 6.898, 21.954], [6.47, 6.552, 17.689], [8.02, 6.67, 19.829], [8.004, 5.533, 23.43], [9.754, 4.233, 23.059], [4.507, 1.649, 21.957], [4.507, 5.53, 23.426], [9.766, 5.181, 19.315], [4.425, 1.363, 19.799], [1.812, 10.065, 16.016], [8.13, 7.956, 17.982], [6.252, 9.482, 23.056], [6.257, 4.237, 23.057], [7.879, 4.176, 19.236], [6.201, 0.054, 19.362], [6.253, 8.009, 21.664], [2.535, 3.787, 17.668], [1.004, 1.647, 21.958], [2.67, 1.057, 17.719], [1.003, 8.338, 23.479], [8.002, 0.28, 23.434], [4.523, 7.928, 18.116], [9.755, -0.044, 19.386], [9.752, 9.484, 23.057], [2.755, 2.759, 21.673], [9.755, 2.759, 21.671], [8.001, 8.339, 23.476], [4.508, 3.09, 23.484], [9.753, 6.585, 17.886], [1.371, 4.156, 15.118], [4.618, 6.699, 19.802], [9.939, 9.159, 17.726], [4.501, 0.28, 23.429], [9.754, 8.009, 21.667], [2.754, 8.01, 21.667], [1.016, 9.284, 19.654], [8.004, 6.897, 21.952], [0.997, 2.474, 17.855], [9.81, 3.699, 17.48], [4.503, 6.898, 21.952], [2.756, 4.233, 23.059], [0.922, 1.366, 19.661], [1.005, 5.529, 23.427], [4.482, 9.354, 19.615], [6.272, 5.452, 19.408], [6.058, 9.274, 17.659], [0.726, 1.325, 16.177], [0.982, 7.807, 18.162], [2.787, 6.494, 17.937], [8.005, 3.09, 23.484], [9.356, 1.119, 17.752], [9.752, 5.481, 21.472], [6.361, 1.495, 17.985], [8.004, 1.647, 21.959], [4.534, 7.668, 16.102], [1.004, 3.087, 23.487], [2.747, 0.232, 21.472], [0.918, 4.035, 19.53], [2.754, 5.482, 21.473], [9.75, 0.231, 21.474], [2.749, -0.06, 19.407], [4.504, 8.338, 23.48], [6.252, 0.232, 21.473], [8.046, 2.552, 18.064], [8.103, 8.262, 16.022], [1.001, 0.279, 23.431], [6.256, 5.482, 21.469], [6.257, 2.76, 21.67], [2.753, 9.485, 23.057], [9.098, 0.14, 15.653], [9.676, 3.628, 14.985], [9.537, 1.629, 14.029], [5.672, 5.36, 12.674], [5.34, 9.731, 15.39], [3.294, 10.123, 14.918], [7.97, 9.398, 19.424], [10.404, 0.098, 12.631], [6.858, 6.5, 15.285], [4.349, 2.47, 17.743], [1.007, 6.533, 19.801], [8.857, 5.718, 14.62], [0.288, 9.679, 14.647], [2.937, 6.191, 15.724], [4.92, 5.092, 15.13], [4.965, 1.783, 15.779], [3.359, 4.049, 13.273], [-0.124, 7.476, 14.188], [0.544, 4.067, 12.673], [4.692, 4.241, 19.095]]}, "notes_on_the_results": {"known_limit": "Where our DFT code holds a lanthanide's 4f shell in the core, it uses pslibrary's PAW files with an added f projector. That projector was set by agreement with VASP, so a repeat in VASP isn't wholly independent. "}, "run_times": ["melt and quench of 2 cells with the learned potential PET-MAD, 64 runs (164 atoms): 2,140 to 5,360 s each on 4 vCPUs (AMD EPYC, Intel Xeon).", "r²SCAN relaxation in our DFT code, 128 runs (164 atoms): 125 to 1,209 s each on 16 vCPUs (AMD EPYC, Intel Xeon).", "HSE06 single point in our DFT code, 4 runs (164 atoms): 485 to 1,834 s each on 16 vCPUs (AMD EPYC, Intel Xeon)."]}